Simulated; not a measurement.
{"formula": "ZrNi9Al2", "space_group": "P4/mmm", "property": "magnetic ground state among collinear orders", "method": {"name": "r²SCAN", "program": "dft", "known_error": "On metals of V to Ni other than oxides and halides in our tests, it told rightly whether a magnet has a net moment or is an antiferromagnet in 82 of 96, made strong magnets' net moments 14% too large on average, and gave moments to 13 of 22 that have no magnetic order. Its competing phases and elements may have used any of our builds. Put on one zero, their energies agreed within 0.13 meV per atom in nine of ten, but about one magnetic run in fifty ended in another state."}, "notes": ["The moments are spins alone, and a site's is that within a sphere whose radius is about 0.4 of its atom's shortest bond.", "A label such as Ni2 counts that element's sites, in the structure's order.", "Moments that are too large can reverse the polarisation's sign, as they do in iron.", "In our tests r²SCAN made most magnetic metals' net moments too large, a few by over half. A weak moment can be several times too large, and even a large one may not be real."], "caution": "Some of these results are doubtful; see the notes after them.", "structure": {"cell": {"a": 3.617, "c": 10.614}, "sites": [["Zr", "1a", 0, 0, 0], ["Ni", "1c", 0.5, 0.5, 0], ["Ni", "2e", 0, 0.5, 0.5], ["Ni", "2h", 0.5, 0.5, 0.3397], ["Ni", "4i", 0, 0.5, 0.1798], ["Al", "2g", 0, 0, 0.3404]], "relaxed_in": "r²SCAN", "starting_structure": "a calculated one from the Alexandria database"}, "values": {"magnetic_order": "ferromagnetic", "kind_of_order_is_decided_in_this_method": false, "net_moment_μB_per_formula_unit": 1.51, "magnetisation_T": 0.13, "site_moments_μB": {"Zr": -0.04, "Ni2": 0.32, "Ni3": 0.33, "Ni4": 0.15}, "spin_polarisation_at_fermi_level_percent": -72, "list_of_orders": [{"order": "parallel spins", "energy_meV_per_magnetic_atom": 0}, {"order": "spins opposed in none of the Ni3–Ni3 pairs at 3.40 Å and all at 7.21 Å (0.3 μB on only half of the Ni)", "energy_meV_per_magnetic_atom": 1.1}, {"order": "spins opposed in all of the Ni3–Ni3 pairs at 3.40 Å and all at 7.21 Å (0.2 μB on only 3/4 of the Ni)", "energy_meV_per_magnetic_atom": 16.7}, {"order": "no moments", "energy_meV_per_magnetic_atom": 23}]}, "ground_state": {"method": "r²SCAN", "program": "dft", "energy_above_hull_meV_per_atom": 11}, "notes_on_the_results": {"notes": ["By their coarse meshes of k-points, the list's energies can be several meV off.", "The polarisation is averaged over about 0.1 eV, and is negative since it favours the minority spin.", "The magnetic order is undecided, since the lowest states are too close to rank with confidence. One of them has opposed spins and no net moment, and the values are for another. DFT often gives a metal weak moments that the real one lacks, so this one's may not be real.", "This is the lowest state found from 19 collinear starts. The list's distances and energies, per magnetic atom, are from rougher runs with fewer k-points, on the structure relaxed from parallel spins. With the full k-points, and relaxed only where that promised a gain, the best other state lies 1.4 meV per magnetic atom higher. The atoms that count as magnetic here are 4/9 of the Ni."]}}